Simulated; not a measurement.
{"series": "Single impacts of H at 25 eV on Si₀.₅Ge₀.₅(100), along the normal, aimed at point 1 of an evenly scattered sequence", "what_changes": "the surface's ending or coverage, and with it the atoms at the aim", "about": "These values are gathered from the members' own records, and the series may have further members that aren't given here. A pair of members is compared in the methods that have both. The methods disagree on it if two put it in opposite orders, each by more than any stated margin, and it's otherwise too close to tell if one is within that margin. Signs are counted likewise. A percentage is null where the mean size is within the margin. Agreement between methods doesn't show that they're right.", "quantities": [{"quantity": "the greatest kinetic energy of any of the slab's atoms, in eV", "methods_and_checks": ["Each value is from one trajectory of a neutral atom into a slab at rest, by Born–Oppenheimer dynamics in VASP in the functional that is named. It hasn't been checked against measurements."], "members": [{"member": "Si₀.₅Ge₀.₅(100)-(2×1), with one Cl on each dimer atom", "note": "Its own record lists a doubt.", "r²SCAN": 1.3}, {"member": "bare Si₀.₅Ge₀.₅(100), with buckled dimers (p(2×2))", "note": "Its own record lists a doubt.", "r²SCAN": 0.26}]}, {"quantity": "the potential energy at the step with the greatest force on the projectile, in eV", "methods_and_checks": ["Single points in VASP on structures from one r²SCAN trajectory for each member, counted from the slab at rest and the projectile far away. All the methods share those structures, and what an impact leaves is partly chance, so their agreement doesn't make a jump between members a trend. No such energy has been checked against a measurement."], "members": [{"member": "Si₀.₅Ge₀.₅(100)-(2×1), with one Cl on each dimer atom", "note": "Its own record lists a doubt.", "r²SCAN": 12.61, "r²SCAN+rVV10": 12.58, "PBEsol": 12.45, "RPBE": 12.77}, {"member": "bare Si₀.₅Ge₀.₅(100), with buckled dimers (p(2×2))", "note": "Its own record lists a doubt.", "r²SCAN": 7.13, "r²SCAN+rVV10": 7.11, "PBEsol": 7.01, "RPBE": 7.38}], "agreement": {"margin": 0.2, "all methods": {"on_each_member's_sign": {"agree": 2, "disagree": 0}, "on_each_pair's_order": {"agree": 1, "disagree": 0}}, "r²SCAN+rVV10 against r²SCAN": {"on_each_member's_sign": {"agree": 2, "disagree": 0}, "on_each_pair's_order": {"agree": 1, "disagree": 0}, "mean_difference": -0.025, "mean_absolute_difference_as_percent_of_the_mean_size": 0.3, "mean_absolute_difference_in_changes_between_members_as_percent_of_their_mean_size": 0.2}, "PBEsol against r²SCAN": {"on_each_member's_sign": {"agree": 2, "disagree": 0}, "on_each_pair's_order": {"agree": 1, "disagree": 0}, "mean_difference": -0.14, "mean_absolute_difference_as_percent_of_the_mean_size": 1.4, "mean_absolute_difference_in_changes_between_members_as_percent_of_their_mean_size": 0.7}, "RPBE against r²SCAN": {"on_each_member's_sign": {"agree": 2, "disagree": 0}, "on_each_pair's_order": {"agree": 1, "disagree": 0}, "mean_difference": 0.205, "mean_absolute_difference_as_percent_of_the_mean_size": 2.1, "mean_absolute_difference_in_changes_between_members_as_percent_of_their_mean_size": 1.6}}}]}